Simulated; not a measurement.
{"formula": "Au6GaAl", "space_group": "I4/mmm", "property": "plasma frequency and Fermi velocity", "method": {"name": "r²SCAN", "program": "The DFT code and BoltzTraP2 26.3.1", "known_error": "In our tests on 28 metals, its plasma frequencies missed the measured ones by 13% in the median and were mostly too high, most of all in the magnets Fe and FeSn, at 1.7 and 2.6 times the measured."}, "notes": ["BoltzTraP2 interpolated the bands from 380 irreducible k-points. The sums over the Fermi surface are at 300 K, without spin–orbit coupling. The plasma frequency is Drude's, unscreened. All electrons are taken to have one mean free path λ, which isn't calculated. Correlations that make electrons heavier are left out."], "structure": {"cell": {"a": 4.967, "c": 11.201}, "sites": [["Au", "4e", 0, 0, 0.2552], ["Au", "8g", 0, 0.5, 0.1212], ["Ga", "2a", 0, 0, 0], ["Al", "2b", 0, 0, 0.5]], "relaxed_in": "r²SCAN", "starting_structure": "a calculated one from the Alexandria database"}, "values": {"plasma_frequency_eV": 7.56, "rms_fermi_velocity_1e5_m_per_s": 10.5, "resistivity_times_mean_free_path_1e-16_ohm_m2": 9.58, "lowest_plasma_frequency_eV": 6.73, "highest_plasma_frequency_eV": 7.94, "resistivity_times_mean_free_path_along_best_axis_1e-16_ohm_m2": 8.93, "resistivity_times_mean_free_path_along_worst_axis_1e-16_ohm_m2": 11.2}, "ground_state": {"method": "r²SCAN", "program": "dft", "energy_above_hull_meV_per_atom": 80, "magnetic_order": "none"}, "notes_on_the_results": {"notes": ["The plasma frequency is 7.94 eV in the ab plane and 6.73 along c, with a root mean square of 7.56. On their own k-mesh, these sums have 0.34 states per eV and atom at the Fermi level.", "The resistivity times λ is 8.93 × 10⁻¹⁶ Ω m² in the ab plane and 11.2 along c, with a harmonic mean of 9.58.", "The remaining notes are on the crystal's structure and ground state.", "The crystal's relaxation began in space group Fmmm with 8 atoms in the primitive cell, and ended within 0.03 Å of the higher symmetry of space group I4/mmm."]}, "run_times": {"this_property": ["r²SCAN single point with band energies, 2 runs (8 atoms, 400 k-points): 13 s (bands at 66 k-points) and 21 s (bands at 153 k-points) on 4 vCPUs (AMD EPYC).", "r²SCAN single point with band energies, 3 runs (8 atoms, 400 k-points): from 14 s (bands at 320 k-points) to 20 s (bands at 380 k-points) on 16 vCPUs (AMD EPYC), summing to 50 s.", "BoltzTraP2, band interpolation and Boltzmann transport, 3 runs (8 atoms, 5 bands): from 10 s (380 irreducible k-points) to 11 s (153 irreducible k-points) on 4 vCPUs (AMD EPYC), summing to 32 s.", "Together these used 18 vCPU-minutes."]}}